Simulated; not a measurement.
{"formula": "Ca(AsF3)(AsF6)2", "space_group": "P2_12_12_1", "property": "effective masses", "method": {"name": "r²SCAN without spin–orbit coupling or phonons, as the bare bands' conductivity masses, averaged over each edge's carriers at 300 K", "program": "The DFT code and BoltzTraP2 26.3.1"}, "notes": ["A carrier's mass is the harmonic mean over directions.", "The distance to the next band is the least at one k-point, among the states within 0.1 eV of the edge.", "A density-of-states mass gives the effective density of states at 300 K, and can lie under the conductivity mass where a band isn't parabolic.", "Values are capped at 50 mₑ. A heavier mass is only rough, and the interpolation's noise can make it far too light.", "Coordinates of k are in the reciprocal axes of the conventional cell.", "The remaining notes are on the crystal's structure and ground state.", "The gap of a halide in r²SCAN is typically 25 to 35% too narrow, by our tests."], "caution": "Some of these results are doubtful; see the notes after them.", "structure": {"cell": {"a": 9.866, "b": 10.415, "c": 11.074}, "sites": [["Ca", "4a", 0.0014, 0.1338, 0.369], ["As", "4a", 0.0347, 0.2595, 0.0185], ["As", "4a", 0.2462, 0.5587, 0.8482], ["As", "4a", 0.2431, 0.0631, 0.6499], ["F", "4a", 0.0217, 0.708, 0.3377], ["F", "4a", 0.0175, 0.9172, 0.4469], ["F", "4a", 0.1394, 0.144, 0.5445], ["F", "4a", 0.1644, 0.4127, 0.8573], ["F", "4a", 0.1527, 0.6197, 0.9714], ["F", "4a", 0.1272, 0.6162, 0.751], ["F", "4a", 0.1241, 0.947, 0.6731], ["F", "4a", 0.1465, 0.0146, 0.2519], ["F", "4a", 0.1812, 0.1558, 0.7644], ["F", "4a", 0.1296, 0.8193, 0.1268], ["F", "4a", 0.1674, 0.2928, 0.3374], ["F", "4a", 0.1566, 0.5003, 0.2263], ["F", "4a", 0.1312, 0.4911, 0.4475], ["F", "4a", 0.1847, 0.0215, 0.0323], ["F", "4a", 0.1975, 0.2827, 0.0679]], "relaxed_in": "r²SCAN", "starting_structure": "a calculated one from the Materials Project"}, "values": {"electron_mass_mₑ": 3.1, "electron_masses_by_direction_mₑ": {"along a": 1.8, "along b": 4.9, "along c": 5.1}, "electron_density_of_states_mass_mₑ": 4.3, "effective_density_of_conduction_states_at_300_K_per_cm3": 2.2e+20, "conduction_bottom_at": "near k = (0, 0.23, 0)", "distance_to_the_next_conduction_band_eV": 0.0, "hole_mass_mₑ": 45, "hole_masses_by_direction_mₑ": {"along a": 31, "along c": 50, "along b": "over 50"}, "hole_density_of_states_mass_mₑ": 19, "effective_density_of_valence_states_at_300_K_per_cm3": 2e+21, "valence_top_at": "near k = (0, 0.23, 0)", "distance_to_the_next_valence_band_eV": 0.0}, "ground_state": {"method": "r²SCAN", "program": "dft", "energy_above_hull_meV_per_atom": 0, "magnetic_order": "none"}, "notes_on_the_results": {"notes": ["Holes, whose edge lies at a point near k = (0, 0.23, 0): 31.1 mₑ along a, 49.8 along c and 72 along b, with a harmonic mean of 45.3. Their density-of-states mass, with all bands and valleys, is 18.8 mₑ. At the edge's own wavevector, the next band lies 0.02 eV lower. Among the states within 0.1 eV of the edge, that vertical distance falls to zero.", "The remaining notes are on the crystal's structure and ground state.", "The crystal's relaxation moved far from the starting structure."], "on_the_method": {"known_error": "We have no test on bands as narrow as its electrons' and holes', whose masses depend strongly on the functional, and whose real carriers often hop as small polarons."}}, "run_times": {"this_property": ["r²SCAN single point with band energies, 9 runs (76 atoms, 8 k-points): from 24 s (bands at 1 k-point) to 12 min (bands at 210 k-points) on 16 vCPUs, summing to 48 min.", "BoltzTraP2, band interpolation and Boltzmann transport (76 atoms, 12 bands, 358 irreducible k-points): 6 s on 4 vCPUs (AMD EPYC).", "Together these used 13 vCPU-hours."]}}